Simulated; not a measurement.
{"formula": "Y3AuAl3", "space_group": "C2/m", "property": "relaxed structure and formation energy", "method": {"name": "r²SCAN", "program": "our DFT code", "known_error": "On alloys and other crystals with few anions or none in our tests, it missed measured formation enthalpies by 0.05 eV per atom and volumes by 1.5% on average. Its competing phases and elements may have used any of our builds. Put on one zero, their energies agreed within 0.13 meV per atom in nine of ten, but about one magnetic run in fifty ended in another state."}, "notes": ["A learned potential took the relaxation's first steps, and DFT finished it. No distortion of lower symmetry was looked for, except any that an order of spins or orbitals brings, so the crystal may be unstable against one.", "The values with spin–orbit coupling rest on a further run, with no atom moved and the spins started along c. All the others leave it out. In our tests on six compounds, our DFT code and VASP differed by 0.01 eV per atom on average in the coupling's effect on the formation energy.", "The hull is built from a list of measured and predicted phases of these elements, in the same method. Most of those were relaxed by a learned potential and then loosely by DFT, which in a few left the potential's cell as it was.", "In our tests the cohesive energies of 22 transition metals missed by 0.4 eV per atom on average, and a compound carries its elements' errors in proportion.", "The states at the Fermi level are averaged over about 0.1 eV.", "A label such as Y1 counts that element's sites, in the structure's order.", "The formation energy is relative to hcp Y (ferromagnetic in r²SCAN, unlike the real metal; the moments lower that metal by about 40 meV per Y atom), fcc Au and fcc Al.", "Our list of phases has no other structure of this formula, so none was compared."], "caution": "Some of these results are doubtful; see the notes after them.", "structure": {"cell": {"a": 10.886, "b": 4.441, "c": 14.469, "beta": 110.05}, "sites": [["Y", "4i", 0.0293, 0, 0.3796], ["Y", "4i", 0.1035, 0, 0.9226], ["Y", "4i", 0.2421, 0, 0.2273], ["Au", "4i", 0.2514, 0, 0.6085], ["Al", "4i", 0.3626, 0, 0.4613], ["Al", "4i", 0.3922, 0, 0.9239], ["Al", "4i", 0.4637, 0, 0.7667]], "relaxed_in": "r²SCAN", "before_relaxation": {"source": "a calculated one from the Alexandria database", "space_group": "C2/m", "cell": {"a": 10.885, "b": 4.462, "c": 14.477, "beta": 109.97}, "sites": [["Y", "4i", 0.0297, 0, 0.3795], ["Y", "4i", 0.1038, 0, 0.9232], ["Y", "4i", 0.2403, 0, 0.227], ["Au", "4i", 0.2526, 0, 0.6094], ["Al", "4i", 0.3648, 0, 0.4609], ["Al", "4i", 0.3917, 0, 0.9243], ["Al", "4i", 0.4675, 0, 0.7684]]}}, "values": {"formation_energy_eV_per_atom": -0.636, "energy_above_hull_meV_per_atom": 26, "cohesive_energy_eV_per_atom": 4.43, "band_gap_eV": 0.0, "states_at_fermi_level_per_eV_per_atom": 0.62, "unenhanced_sommerfeld_coefficient_mJ_per_K2_per_mol_of_atoms": 1.47, "density_g_per_cm3": 5.51, "volume_Å3_per_atom": 23.46, "magnetic_order": "ferromagnetic", "kind_of_order_is_decided_in_this_method": false, "net_moment_μB_per_formula_unit": 0.5, "formation_energy_with_spin_orbit_eV_per_atom": -0.65, "band_gap_with_spin_orbit_eV": 0.0, "states_at_fermi_level_with_spin_orbit_per_eV_per_atom": 0.62, "dimensions_of_bonding": 3, "is_polar": false, "nearest_neighbours_Å": {"Au–Al": 2.57, "Al–Al": 2.61, "Y–Al": 3.09}, "neighbours": {"Y1": "7 Al at 3.09 to 3.41 Å, 4 Au (1 at 3.12, 2 at 3.22 and 1 at 3.36 Å) and 4 Y (1 at 3.70, 1 at 3.75 and 2 at 3.85 Å)", "Y2": "7 Al at 3.13 to 3.20 Å and 6 Y at 3.64 to 3.90 Å", "Y3": "6 Al (2 at 3.11, 1 at 3.17 and 3 at 3.18 Å), 2 Au at 3.24 Å and 6 Y at 3.64 to 3.87 Å", "Au": "4 Al (2 at 2.57, 1 at 2.64 and 1 at 2.79 Å) and 6 Y at 3.12 to 3.36 Å", "Al1": "3 Au (2 at 2.57 and 1 at 2.79 Å), 1 Al at 2.81 Å and 6 Y at 3.12 to 3.41 Å", "Al2": "2 Al at 2.61 and 2.64 Å (106° apart) and 7 Y at 3.11 to 3.20 Å", "Al3": "1 Au at 2.64 Å, 1 Al at 2.64 Å (Au–Al–Al 109°) and 7 Y at 3.09 to 3.18 Å"}, "shortest_distances_of_other_pairs_Å": {"Au–Au": 3.84}, "lowest_mixture_of_other_formulas": [{"formula": "YAl2", "space_group": "Fd-3m", "share_of_atoms": 0.643, "formation_energy_eV_per_atom": -0.581, "structure_is_from": "the Materials Project"}, {"formula": "Y2Au", "space_group": "Pnma", "share_of_atoms": 0.214, "formation_energy_eV_per_atom": -0.709, "structure_is_from": "the Materials Project"}, {"formula": "YAu", "space_group": "Cmcm", "share_of_atoms": 0.143, "formation_energy_eV_per_atom": -0.957, "structure_is_from": "the Materials Project"}], "energy_above_that_mixture_meV_per_atom": 26}, "notes_on_the_results": {"notes": ["The relaxed crystal is itself among the listed phases, one from Alexandria.", "The magnetic order is undecided, since the lowest states are too close to rank with confidence. DFT often gives a metal weak moments that the real one lacks, so this one's may not be real."]}, "run_times": {"relaxation_and_ground_state": ["The learned potential PET-MAD, first guess at the structure, which DFT may not use (14 atoms): 14 s on 4 vCPUs (AMD EPYC).", "Our DFT code, r²SCAN single point, 2 runs (14 atoms): 15 s (120 k-points, light settings) and 20 s (36 k-points, spin-polarised) on 4 vCPUs (AMD EPYC).", "Our DFT code, r²SCAN single point, 10 runs: from 11 s (14 atoms, 120 k-points, spin-polarised, light settings) to 45 s (28 atoms, 60 k-points, spin-polarised, light settings) on 16 vCPUs (AMD EPYC), summing to 4.3 min.", "Our DFT code, r²SCAN relaxation, 2 runs (14 atoms, 144 k-points): 18 s (6 steps) and 31 s (spin-polarised, 5 steps) on 16 vCPUs (AMD EPYC).", "Our DFT code, r²SCAN single point with band energies (14 atoms, 288 k-points, bands at 232 k-points, spin-polarised): 48 s on 16 vCPUs (AMD EPYC).", "Our DFT code, r²SCAN single point with density of states (14 atoms, 98 k-points, 784-point k-mesh for the density of states, spin-polarised): 29 s on 16 vCPUs (AMD EPYC).", "Our DFT code, r²SCAN+SOC single point with density of states (14 atoms, 98 k-points, 784-point k-mesh for the density of states): 2.0 min on 16 vCPUs (AMD EPYC).", "Together these used 2.3 vCPU-hours."]}}